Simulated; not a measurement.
{"formula": "BaLaPd4Sn2", "space_group": "P-6m2", "property": "surface energy and work function", "of": {"face": "(0 0 0 1)", "terminations": ["Pd, with Sn at 0.51 Å beneath it as cut", "Ba, with Pd at 2.25 Å beneath it as cut"]}, "method": {"name": "r²SCAN on a slab", "program": "dft", "known_error": "In our r²SCAN tests, work functions were 0.2 eV too low on average and up to 0.7 (37 faces of 16 crystals), and five elements' mean surface energies within 21% of measurement; compounds' are untested."}, "notes": ["The surface stress is rough: in our test on one face of a metal, it went from 0.8 to 1.9 N/m with the mesh and the thickness.", "The cut breaks 21.5 Ba–Pd (3.35 to 3.50 Å) and 16.1 Ba–Sn (3.84 Å) bonds per nm², for the two new faces together.", "The slab's two sides differ, so its energy and stress are their means, and any pair of numbers is in the order of the terminations.", "The slab is bare and stoichiometric. A learned potential (PET-OMat) chose its cut and starting positions, from which r²SCAN relaxed it, with its middle held. A reconstruction may have been missed, and no other thickness was tried.", "The values leave out spin–orbit coupling."], "structure": {"cell": {"a": 4.636, "c": 10.417}, "sites": [["Ba", "1a", 0, 0, 0], ["La", "1d", "1/3", "2/3", 0.5], ["Pd", "2g", 0, 0, 0.3218], ["Pd", "2h", "1/3", "2/3", 0.216], ["Sn", "2i", "2/3", "1/3", 0.2648]], "relaxed_in": "r²SCAN", "starting_structure": "a calculated one from the Open Quantum Materials Database", "slab": {"atoms": 16, "thickness_A": 20.8, "surface_cell": {"a": 4.64, "b": 4.64, "gamma": 120.0}}}, "values": {"mean_surface_energy_J_per_m2": 0.81, "work_function_eV": [4.53, 2.57], "mean_tensile_surface_stress_averaged_over_directions_N_per_m": 0.0, "outer_atoms_move_out_from_slab_middle_A": [{"Pd": -0.14}, {"Ba": -0.28}]}, "ground_state": {"method": "r²SCAN", "program": "dft", "energy_above_hull_meV_per_atom": 38, "magnetic_order": "none"}, "notes_on_the_results": {"notes": ["Another cut of this face gives 0.75 J/m²."]}, "run_times": {"this_property": ["The learned potential PET-OMat, first guess at the structure, which DFT may not use (8 atoms): 15 s on 4 vCPUs (AMD EPYC).", "The learned potential PET-OMat, screening and relaxations of candidate slabs, 3 runs (at most 112 atoms): from 49 s (1 face) to 4.0 min (12 faces) on 16 vCPUs (AMD EPYC), summing to 5.9 min.", "r²SCAN relaxation in a fixed cell, 6 runs (cell with vacuum): from 17 s (16 atoms, 64 k-points, 5 steps) to 4.1 min (48 atoms, 16 k-points, 5 steps) on 16 vCPUs, summing to 9.0 min.", "r²SCAN single point, 8 runs: from 14 s (16 atoms, 144 k-points, cell with vacuum) to 90 s (48 atoms, 36 k-points, cell with vacuum) on 16 vCPUs (AMD EPYC), summing to 6.8 min.", "r²SCAN single point, 3 runs (8 atoms): from 48 s (1,008 k-points) to 4.9 min (1,080 k-points) on 4 vCPUs (Intel Xeon), summing to 9.4 min.", "Together these used 6.4 vCPU-hours.", "These runs were for 6 cuts of its faces together."]}}